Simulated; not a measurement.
{"formula": "GeAt4O12", "space_group": "P-1", "property": "point defect", "of": {"defect": "N on O's site", "site": ["O", "2i", 0.1894, 0.0426, 0.1934]}, "method": {"name": "r²SCAN supercell at one k-point, searched from several starting structures in PBEsol, corrected for its size, and set against HSE06's band edges", "program": "VASP 6.6.1, with our DFT code for the band edges and the permittivity, and pydefect 0.10.1 for the correction", "known_error": "Twenty-four acceptors' levels were 0.26 eV from measured ones on average, and mostly too deep; formation energies were 0.5 eV off for Schottky and Frenkel pairs, nearly all in halides, and a like calculation of neutral oxygen vacancies was 0.8 eV off."}, "notes": ["No charge more positive than +3 was calculated, though it may reach one, so a level may be missing, and the formation energy too high. Only the nearest neighbours are listed, so longer bonds may be left out. HSE06 often makes so wide a gap too narrow, by a few tenths of an eV or, in the widest, by over 2 eV, so levels may lie further from one edge or both than is given, and one just inside the true gap may be missed. The edges' error also passes into the formation energies of charged states, and of those with a shallow or localised carrier.", "The remaining notes are on the crystal's structure and ground state.", "Nearly all the compounds of At from which the hull is built are copies of like elements' compounds, so a missing competing phase is likelier than usual.", "Spin–orbit coupling, left out unless a result names it, is strong in At. In our r²SCAN tests it raised four astatides' formation energies by 0.2 eV per At atom, lowered KAtF₄'s by as much, and narrowed the astatides' gaps by up to 0.9 eV.", "The gap in r²SCAN is typically 20 to 30% too narrow, by our tests.", "With spin–orbit coupling a gap in r²SCAN is usually too narrow, so it needn't be nearer the real one than the gap without."], "caution": "Some of these results are doubtful; see the notes after them.", "structure": {"cell": {"a": 5.065, "b": 6.019, "c": 8.132, "alpha": 88.39, "beta": 87.1, "gamma": 89.83}, "sites": [["Ge", "1a", 0, 0, 0], ["At", "2i", 0.0113, 0.7181, 0.3345], ["At", "2i", 0.4894, 0.7794, 0.728], ["O", "2i", 0.1593, 0.2391, 0.8773], ["O", "2i", 0.1894, 0.0426, 0.1934], ["O", "2i", 0.179, 0.5712, 0.6087], ["O", "2i", 0.2694, 0.1092, 0.5484], ["O", "2i", 0.2723, 0.8001, 0.9319], ["O", "2i", 0.3437, 0.4954, 0.2167]], "relaxed_in": "r²SCAN", "starting_structure": "a guess, made by putting other elements into another crystal's structure, with its cell estimated from like compounds, by learned potentials and a fit to DFT's volumes"}, "values": {"host_band_gap_eV": 3.3, "stable_charges": [3, -1], "further_charges_may_be_stable": true, "transition_levels": [{"charges": "+3/-1", "above_valence_band_eV": 1.25, "below_conduction_band_eV": 2.05}], "formation_energy_with_fermi_level_at_valence_band_top_eV": {"+3": 1.04, "+2": 2.46, "0": 4.86, "-1": 6.06}, "formation_energy_with_fermi_level_in_mid_gap_eV": 4.41, "growth_for_these_energies": {"chemical_potentials_from_elements_at_0_K_eV": {"N": -1.03, "O": -0.46}, "in_equilibrium_with": ["the phases into which the crystal would decompose, in its place", "elemental At", "N₂ gas at 1000 K and 1 bar", "solid At₂O₅ (structure by analogy)"]}, "capture_of_a_carrier": {"charge_before": 0, "captures": "electron", "zero_phonon_line_eV": 2.11, "relaxation_energy_eV": 1.13, "mean_phonon_energy_meV": 47, "huang_rhys_factor": 24.0, "classical_barrier_to_nonradiative_capture_eV": 0.21, "emission_peak_if_radiative_eV": 0.98, "emission_width_at_300_K_eV": 0.64}}, "ground_state": {"method": "r²SCAN", "program": "our DFT code", "energy_above_hull_meV_per_atom": 58, "magnetic_order": "none"}, "notes_on_the_results": {"notes": ["Charges from +3 to −1 were calculated, in a supercell of 68 atoms whose images lie 10.1 Å apart. There, at one mean-value k-point, away from Γ, VASP relaxed 22 defect structures with PBEsol, and then, with r²SCAN, the best at each charge that the defect held. A relaxation stops, often at its first step in the second functional, once it is predicted to gain under 4 meV more in the first or 8 meV in the second, and that gain is counted. One that runs out of steps may have up to 50 meV left. The size correction (after Kumagai and Oba) uses a static permittivity of 14 to 34 by axis. Of three sites it is on the one that is lowest at a charge of −1, by 0.29 and 0.46 eV in PBEsol. Its other charges were started only there, and on another site its levels may differ. Of the six sites that O has, only three were calculated.", "Aligned by the mean electrostatic potential, HSE06's valence-band top lies 0.57 eV below r²SCAN's, and its conduction-band bottom 0.25 eV above r²SCAN's, whose gap is 2.48 eV with the supercell's settings. These values leave out spin–orbit coupling, which narrows the ground state's gap by 0.44 eV. Unless it is said below, a deep level stays put while those edges move, so its depth changes by that edge's shift.", "The level (+3/−1) takes more than one electron at once (negative U), and there the charge +2 lies 0.16 eV higher, +1 lies 1.12 eV higher and 0 lies 0.06 eV higher.", "At a charge of −1, it has 1 Ge at 1.92 Å and 2 At at 2.04 to 2.19 Å, where O had 1 Ge at 1.91 Å and 2 At at 2.09 to 2.39 Å. At a charge of +3, it has 2 O at 1.32 to 1.52 Å and 1 Ge at 1.89 Å, where O had 1 Ge at 1.91 Å and 2 At at 2.09 to 2.39 Å (of which 2 At are now 2.61 to 3.35 Å away), and lies 1.3 Å off the site, and one Ge atom has moved 0.8 Å off its site.", "By these energies the crystal can't form from O₂ at 1000 K and 1 bar (−1.10 eV for O), so, of the growths that its competing phases allow, the one that needs the least of that gas is taken, whether or not it is the best. These energies put the crystal 58 meV per atom above its competing phases of other formulas, so it is taken as level with them, which narrows the chemical potentials' range or fixes them.", "At a charge of 0 the defect can capture an electron from the conduction-band bottom, which frees 2.11 eV. The atoms then move, by 3.9 amu^½ Å in mass-weighted distance, and give 1.13 eV to phonons, so the emission peaks at 0.98 eV. Of that relaxation, 0.30 eV is the correction for the cell's size, mostly for the ions' polarisation beyond it. The motion and its forces are only those within the cell. By the forces that set off that motion, the phonons' mean energy is 47 meV, and so the Huang–Rhys factor is 24. That makes the band 0.54 eV wide at half its height in the cold, and 0.64 eV at 300 K. The two states' parabolas cross 0.21 eV up, which is the classical barrier to capture without light. Any error in HSE06's gap passes into these energies. This capture is at the level (0/−1), 1.20 eV above the valence-band top and 2.11 eV below the conduction-band bottom. That isn't among the levels above, since the state at a charge of 0 misses being stable by 0.06 eV where it comes nearest. In that state, with one unpaired electron and 72% of the atoms' spin on one N, it has 1 Ge at 1.96 Å and 2 At at 2.18 to 2.36 Å, where O had 1 Ge at 1.91 Å and 2 At at 2.09 to 2.39 Å. Stiff modes rule the phonons' mean energy, so the Huang–Rhys factor is a lower bound. The electron is taken from its band's edge, though by this method it first traps itself in this crystal, by 0.60 eV, which would lower the zero-phonon line by as much. In our tests in GaN, this method's emission peaks were 0.15 to 0.9 eV too low.", "At a charge of 0 and −1 at least one starting structure didn't settle, or rearranged the whole cell, and is left out.", "With the Fermi level at the valence-band top, the formation energy is 4.67 eV at a charge of +1. By these runs that charge is never stable.", "No growth is in equilibrium with so unstable a crystal. Its own atoms' chemical potentials are on average 0.06 eV higher than those that are used, and one element's may be many times that, which would shift the formation energies, but not the levels."]}, "run_times": {"this_property": ["Our DFT code, r²SCAN single point (17 atoms, 40 k-points): 19 s on 4 vCPUs (Intel Xeon).", "Our DFT code, HSE06 single point with band energies (17 atoms, 40 k-points, bands at 2 k-points): 2.3 min on 16 vCPUs (Intel Xeon).", "Our DFT code, r²SCAN single point with band energies (17 atoms, 80 k-points, bands at 4 k-points): 17 s on 16 vCPUs (Intel Xeon).", "Our DFT code, r²SCAN DFPT Γ-point phonons, permittivity and Born charges with their ground state (17 atoms, 72 k-points, 384-point k-mesh for the field's response in a reduced basis): 45 min on 16 vCPUs (Intel Xeon).", "pydefect, finite-size charge corrections, 25 runs: 2 to 3 s each on 4 vCPUs, summing to 56 s.", "Its runs, timed or not, include those on the perfect crystal, and any on an element, but not those behind its hull of competing phases."]}}